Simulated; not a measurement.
{"formula": "SrNi(PO4)2", "space_group": "C2/m", "property": "band gap under pressure", "method": {"name": "r²SCAN+U (U = 2.4 eV on Ni), from cells of slightly less and more volume with the shape and atoms relaxed, at 0 K", "program": "dft", "known_error": "In our tests of r²SCAN on nine mostly stiff crystals without moments, the gap's dE/d ln V was on average 1.0 eV from the measured one and its dE/dP 7 meV per GPa, though a soft crystal's error per GPa can be many times that."}, "notes": ["The remaining notes are on the crystal's structure and ground state.", "In a compound of low-spin Fe, Co or Ni without moments, the gap in r²SCAN+U can be too wide as well as too narrow."], "caution": "Some of these results are doubtful; see the notes after them.", "structure": {"cell": {"a": 7.732, "b": 5.091, "c": 7.264, "beta": 94.49}, "sites": [["Sr", "2a", 0, 0, 0], ["Ni", "2c", 0, 0, 0.5], ["P", "4i", 0.3699, 0, 0.6989], ["O", "4i", 0.2366, 0, 0.5337], ["O", "4i", 0.3111, 0, 0.8927], ["O", "8j", 0.0118, 0.2512, 0.3124]], "relaxed_in": "r²SCAN+U (U = 2.4 eV on Ni)", "starting_structure": "a calculated one from the Alexandria database"}, "values": {"gap_slope_with_pressure_meV_per_GPa": -2.6, "gap_slope_with_log_volume_eV": 0.2, "least_direct_gap_slope_with_log_volume_eV": null, "hydrostatic_bulk_modulus_GPa": 76.3}, "ground_state": {"method": "r²SCAN+U", "program": "dft", "energy_above_hull_meV_per_atom": 136, "band_gap_eV": 0.94, "magnetic_order": "none"}, "notes_on_the_results": {"notes": ["With 2% less and more volume (steps of 0.02 in ln V), and the shape and atoms relaxed, the pressure changes by +1.59 and −1.46 GPa, which is a bulk modulus of 76.3 GPa. Each 1% of volume changes a by 0.44%, b by 0.12% and c by 0.41%, and the angles too.", "The r²SCAN+U gap changes by −4 meV when squeezed and by +4 meV when stretched, so dE/d ln V is 0.20 eV and dE/dP is −2.6 meV per GPa.", "The least direct gap changes by +21 meV when squeezed and by −36 meV when stretched. Those make no single slope. The squeezed side alone gives a dE/d ln V of −1.06 eV and the stretched side −1.79, and neither counts as a result.", "A slope of under 1 eV in the volume is within the method's error, so even its sign is unsure."]}, "run_times": {"this_property": ["r²SCAN+U relaxation in a fixed cell, 7 runs (12 atoms, 288 k-points): from 11 s (2 steps) to 17 s (6 steps) on 16 vCPUs (AMD EPYC), summing to 1.7 min.", "r²SCAN+U single point with band energies, 3 runs (12 atoms, 288 k-points): from 7 s (bands at 43 k-points) to 12 s (bands at 44 k-points) on 16 vCPUs (AMD EPYC), summing to 27 s.", "Together these used 34 vCPU-minutes."]}}